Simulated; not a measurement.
{"property": "migration barrier of a dopant or an impurity", "host": "InP", "host_structure": "zinc-blende", "guest": "Cl", "defect": "interstitial Cl", "charge": -1, "unpaired_electrons": 0, "choice_of_charge": "A rough first look in r²SCAN tried the charges +1 and −1. This one was taken as the lowest of those over part of the gap. It needn't be the stable one at a given Fermi level.", "definition": "The highest point of the lowest path that was found on which the guest can travel without end in at least one direction, counted from the defect's lowest form (a form is a relaxed local minimum), at a fixed charge and spin. As for diffusion in equilibrium, the path needn't pass through that form, though a guest that starts there has to get out of it first. The guest may take a host atom's site while that atom stays beside it (within 3.3 Å for the lowest form, unless the path has a lower one, and about 4.7 Å on the way, or 0.3 Å more in the larger cell). It leaves out the energy to form the defect, and any trapping at others.", "method": "Plane-wave PAW DFT in our DFT code, on the host's r²SCAN lattice, with the supercell fixed and all atoms free. Forms were relaxed from many starts and joined by climbing-image elastic bands, in r²SCAN at 420 eV, in 64 sites with 2×2×2 k-points. The search then went on from its low forms and hops in 216 sites with one mean-value k-point. In all it took 78 relaxations and 50 bands in r²SCAN. r²SCAN's barrier is from single points on the deciding structures, at 520 eV with 2×2×2 k-points. HSE06's adds to each of those the change from r²SCAN to HSE06 in the 64-site cell, where both relaxed the forms and the bands. HSE06 had no search of its own. The barrier has no spin polarisation. Single points at 420 eV, with the searches' k-points, then tested the lowest form and the highest saddle against r²SCAN's triplet and, if that lay under 2.5 eV above, against a start with opposite spins. Warnings about magnetism can come from those. A charged cell has a uniform background, and no correction, which would nearly cancel in a barrier. There is no zero-point, thermal, spin–orbit or added dispersion term.", "known_errors": "Against measured barriers of interstitials, r²SCAN missed 13 in covalent semiconductors, mostly silicon, by 0.11 eV on average (at worst 0.75 too low); 5 of H, Li and He in TiO₂, SnO₂ and In₂O₃ by 0.42 eV on average (at worst 1.15 too low); and 10 loosely measured ones, most in nitrides, by 0.43 eV on average (at worst 1.15 too low). HSE06 did about as well. None was of a halogen or in HfO₂, ZrO₂ or Al₂O₃, and a measured barrier can include trapping or be along a harder direction. The search can miss a lower form or path. A second one, with other random starts and twice the effort, moved 3 of 97 barriers by over 0.1 eV. VASP, on the same structures, came within 0.02 eV of 18 r²SCAN barriers of closed-shell defects in hosts with a gap, on average, and 0.11 at worst.", "migration_barrier_eV": {"r2SCAN": 0.9, "HSE06": 0.91}, "r2SCAN_barrier_is_for_travel": "in all three dimensions", "directions": {"about": "These are r²SCAN's as relaxed, and those by extent count from form A. Directions and planes are in the conventional cell, and stand for their equivalents, which together may span more dimensions than one path does. All but the lowest had a lighter search, and so are upper bounds.", "r2SCAN_barriers_by_extent_of_travel_eV": {"in all three dimensions": 0.91}}, "path": {"about": "Structures and energies here are r²SCAN's as relaxed, before the final single points, and energies count from form A. A letter stands for all of a form's copies by symmetry, and a hop may be taken either way. Up to five of the lowest forms are listed, with those on the path. Other atoms than those named may lie well off their sites.", "forms": {"A": {"r2SCAN_energy_eV": 0.0, "is": "Cl between the sites. Nearest to the guest are 4 In at 2.61 Å and 6 P at 3.09 Å."}, "B": {"r2SCAN_energy_eV": 0.56, "is": "Cl between the sites. Nearest to the guest are 4 P at 2.81 Å and 6 In at 2.91 to 2.93 Å."}, "C": {"r2SCAN_energy_eV": 0.71, "is": "Cl between the sites, with a displaced P atom 3.0 Å from it. Nearest to the guest are 1 In at 2.38 Å and 1 P at 2.97 Å."}, "D": {"r2SCAN_energy_eV": 1.49, "is": "Cl between the sites. Nearest to the guest are 1 P at 2.11 Å."}}, "hops": [{"hop": 1, "between": ["A", "C"], "largest_moves": "Cl by 3.1 Å and P by 1.7 Å", "r2SCAN_energies_along_it_eV": [0.0, 0.15, 0.75, 0.91, 0.81, 0.74, 0.73, 0.71, 0.71, 0.73, 0.72], "is_the_highest": true}, {"hop": 2, "between": ["C", "C"], "largest_moves": "Cl by 1.2 Å", "r2SCAN_energies_along_it_eV": [0.71, 0.72, 0.72, 0.73, 0.72, 0.73, 0.72, 0.72]}], "a_sequence_of_hops_that_repeats": [1, 2, 1], "at_the_highest_saddle": "Nearest to the guest are 4 In at 2.47 to 2.86 Å."}, "r2SCAN_as_relaxed_by_sites_in_the_supercell_eV": {"64": 0.97, "216": 0.91, "64, for the larger cell's form and saddle": 0.97}, "structures": {"about": "The cells are the host's r²SCAN ones. The atoms are those within 4.5 Å of the guest, in Å from it, as r²SCAN relaxed them. The saddle needn't lie beside the lowest form.", "space_group": "F-43m (216)", "conventional_cell_ang": [[5.907, 0.0, 0.0], [0.0, 5.907, 0.0], [0.0, 0.0, 5.907]], "supercell_ang": [[0.0, -17.722, 0.0], [-17.722, 0.0, 0.0], [0.0, 0.0, -17.722]], "lowest_form": ["Cl 0.00 0.00 0.00", "In 1.51 -1.51 1.51", "In -1.51 -1.51 -1.51", "In -1.51 1.51 1.51", "In 1.51 1.51 -1.51", "P 0.00 3.09 0.00", "P 0.00 0.00 -3.09", "P -3.09 0.00 0.00", "P 0.00 -3.09 0.00", "P 0.00 0.00 3.09", "P 3.09 0.00 0.00"], "highest_saddle": ["Cl 0.00 0.00 0.00", "In 1.71 0.50 -1.71", "In -1.75 1.00 1.75", "In 1.32 -1.97 1.57", "In -1.57 -1.97 -1.33", "P -0.65 2.99 0.64", "P 3.08 -0.70 0.09", "P -0.10 -0.70 -3.08", "P -0.18 -0.56 3.16", "P -3.16 -0.56 0.17", "P -0.13 -3.53 0.12", "In 1.36 3.92 1.65", "In -1.66 3.92 -1.37"]}, "warnings_in_any_run_including_those_set_aside": {"cutoff_below_recommended": "The cutoff of 420 eV is below the recommended 500 eV.", "neb_end_point": "The last end point is at least 0.014 eV higher than another geometry on the same side of the energy maximum, so the barrier from this end point is underestimated.", "lost_moment": "An atom or the cell lost its initial magnetic moment."}, "run_times": ["a first look at one charge, with several r²SCAN relaxations side by side, in our DFT code (65 atoms): 484 s on 16 vCPUs (AMD EPYC).", "a stretch of the search, which is many r²SCAN relaxations and elastic bands, in our DFT code, 2 runs (65 atoms): 5,213 to 6,042 s each on 16 vCPUs (AMD EPYC).", "r²SCAN single point, in our DFT code, 2 runs (65 atoms): 49 to 74 s each on 16 vCPUs (AMD EPYC).", "a stretch of the search, which is many r²SCAN relaxations and elastic bands, in our DFT code, 2 runs (217 atoms): 3,745 to 6,531 s each on 32 vCPUs (AMD EPYC).", "r²SCAN single point, at the higher cutoff and on the finer mesh, in our DFT code, 4 runs (217 atoms): 426 to 493 s each on 16 vCPUs (AMD EPYC).", "relaxations in r²SCAN and then in HSE06, in our DFT code (65 atoms): 234 s on 16 vCPUs (AMD EPYC).", "elastic bands in r²SCAN and then in HSE06, with their ends' relaxations, in our DFT code, 3 runs (65 atoms): 936 to 1,458 s each on 16 vCPUs (AMD EPYC).", "HSE06 single point, in our DFT code (65 atoms): 183 s on 16 vCPUs (AMD EPYC).", "r²SCAN single points that test a closed shell against spin-polarised states, in our DFT code (217 atoms): 586 s on 32 vCPUs (AMD EPYC).", "r²SCAN and HSE06 single points that test a closed shell against spin-polarised states, in our DFT code, 2 runs (65 atoms): 1,071 to 1,340 s each on 16 vCPUs (AMD EPYC)."]}